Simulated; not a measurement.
{"formula": "Ni2P5O15", "space_group": "P2/c", "property": "lattice thermal conductivity", "of": {"temperature_K": 600}, "method": {"name": "the phonons' Boltzmann equation with three-phonon, four-phonon and isotope scattering but none by electrons or spins, and wave-like tunnelling between branches, on forces from r²SCAN+U", "program": "The DFT code, phono3py 4.13 and FourPhonon 1.3, with our own scripts for the force constants", "known_error": "In our test on six metals, against the lattice's part in published calculations that have the electrons' scattering, three came within 15% and three were about 2 to 4 times too high, and four carbides and nitrides that we checked for their high values were 4 to 9 times too high."}, "notes": ["The crystal is taken as perfectly ordered, and any mixing of its elements on one kind of site, as in a solid solution, would usually lower the conductivity, and greatly if their masses differ widely.", "The conductivity is a mean over directions, for the perfect lattice as it is at 0 K, whether or not that survives to this temperature.", "The force constants were fitted to the forces in 70 randomly displaced supercells, without the long-range forces of Born charges, which need a gap.", "The forces are those of the ferromagnetic state that was calculated, at 0 K. Heat that the spins carry is left out, and so is their scattering of phonons. That scattering would lower the lattice's part, above all where the spins are disordered.", "The strongest bonds set the cubic forces' share, which says little of a loosely held atom.", "The carriers' medians are weighted by the heat that each mode carries, and that of the free path needn't be the product of the other two. These medians follow whichever modes still carry the heat, so more scattering can raise them.", "Branches are counted from the lowest at each wavevector.", "The phonons' mesh has 105 wavevectors, and a listed mode's share of the heat is that of all its equivalent wavevectors together. The modes nearest Γ also stand for the longer waves that the mesh misses, so their shares, and those of the lowest frequencies, depend on the mesh. The four-phonon rates are sampled at random, so the lifetime and share of a mode that is scattered mostly that way can be far off.", "Tunnelling between branches is in the conductivity, and is left out of the shares of the heat and of the medians.", "An element's sites are numbered in the order in which the structure lists them.", "The heat capacity and the diffusivity too are the vibrations' alone.", "The supercells' electrons are smeared by 0.2 eV, which weakens any anomaly that comes from the Fermi surface.", "Wavevectors q are in the reciprocal axes of the conventional cell.", "The remaining notes are on the crystal's structure and ground state.", "r²SCAN+U can choose the wrong magnetic order, or give one to a crystal that really has none."], "caution": "Some of these results are doubtful; see the notes after them.", "structure": {"cell": {"a": 5.211, "b": 7.986, "c": 13.278, "beta": 106.89}, "sites": [["Ni", "4g", 0.0722, 0.2017, 0.4697], ["P", "2e", 0, 0.4263, 0.25], ["P", "4g", 0.357, 0.325, 0.894], ["P", "4g", 0.4888, 0.0148, 0.1404], ["O", "2f", 0.5, 0.0951, 0.25], ["O", "4g", 0.0705, 0.3341, 0.1641], ["O", "4g", 0.1602, 0.3024, 0.9542], ["O", "4g", 0.1953, 0.0127, 0.584], ["O", "4g", 0.2477, 0.4507, 0.7985], ["O", "4g", 0.3572, 0.1216, 0.4113], ["O", "4g", 0.3618, 0.1585, 0.8259], ["O", "4g", 0.3599, 0.3685, 0.5487]], "relaxed_in": "r²SCAN+U (U = 2.4 eV on Ni)", "starting_structure": "a calculated one from the Alexandria database"}, "values": {"conductivity_W_per_m_K": 1.2, "conductivity_by_axis_W_per_m_K": null, "isotopically_pure_conductivity_W_per_m_K": 1.2, "conductivity_in_100_nm_grains_W_per_m_K": 1.2, "frequency_below_which_heat_is_carried_in_100_nm_grains_cm-1": {"50%": 63, "90%": 199}, "percent_of_heat_by_the_lowest_three_branches_in_100_nm_grains": 46, "lattice_thermal_diffusivity_mm2_per_s": 0.42, "isochoric_heat_capacity_MJ_per_m3_K": 2.94, "heat_carriers": {"median_free_path_nm": 3.7, "median_speed_km_per_s": 2.5, "median_lifetime_ps": 1.6, "percent_of_heat_capacity_that_carries_half_the_heat": 0.52}, "frequency_below_which_heat_is_carried_cm-1": {"50%": 60, "90%": 194}, "percent_of_heat_by_frequency_cm-1": {"0 to 50": 38, "50 to 100": 32, "100 to 150": 13, "150 to 200": 8, "200 to 250": 2, "250 to 300": 2, "300 to 350": 1, "over 350": 4}, "percent_of_heat_by_branch": {"1": 17, "2": 21, "3": 11, "4": 11, "5": 3, "6": 2, "7 to 132": 34}, "modes_that_carry_the_most_heat": [{"branch": 3, "at": "q = (0, 1/5, 0)", "equivalent_wavevectors": 2, "frequency_cm-1": 46, "speed_km_per_s": 5.2, "lifetime_ps": 3.6, "percent_of_heat": 4.5}, {"branch": 4, "at": "q = (1/7, 0, 0)", "equivalent_wavevectors": 2, "frequency_cm-1": 59, "speed_km_per_s": 5.1, "lifetime_ps": 2.8, "percent_of_heat": 3.9}, {"branch": 2, "at": "q = (0, 0, 1/3)", "equivalent_wavevectors": 2, "frequency_cm-1": 34, "speed_km_per_s": 3.9, "lifetime_ps": 4.9, "percent_of_heat": 3.9}, {"branch": 1, "at": "q = (1/7, 1/5, 0)", "equivalent_wavevectors": 4, "frequency_cm-1": 40, "speed_km_per_s": 3.1, "lifetime_ps": 4.6, "percent_of_heat": 3.8}, {"branch": 2, "at": "q = (1/7, 0, −1/3)", "equivalent_wavevectors": 2, "frequency_cm-1": 37, "speed_km_per_s": 3.2, "lifetime_ps": 6.2, "percent_of_heat": 3.5}, {"branch": 2, "at": "q = (1/7, 0, 0)", "equivalent_wavevectors": 2, "frequency_cm-1": 37, "speed_km_per_s": 4.1, "lifetime_ps": 3.5, "percent_of_heat": 3.1}, {"branch": 2, "at": "q = (0, 1/5, 1/3)", "equivalent_wavevectors": 4, "frequency_cm-1": 44, "speed_km_per_s": 3.4, "lifetime_ps": 3.0, "percent_of_heat": 3.0}, {"branch": 1, "at": "q = (1/7, 0, 0)", "equivalent_wavevectors": 2, "frequency_cm-1": 33, "speed_km_per_s": 3.0, "lifetime_ps": 5.7, "percent_of_heat": 2.8}], "heat_capacity_weighted_anharmonic_linewidth_percent_of_frequency": 6.5, "that_linewidth_without_four_phonon_scattering_percent": 4.1, "cubic_forces_at_classical_thermal_displacements_percent_of_harmonic": 21, "four_phonon_percent_of_heat_carrying_phonons_scattering": 30, "tunnelling_percent_of_conductivity": 57}, "ground_state": {"method": "r²SCAN+U", "program": "dft", "energy_above_hull_meV_per_atom": 70, "magnetic_order": "ferromagnetic"}, "notes_on_the_results": {"notes": ["The values by direction aren't settled, since the mesh of phonons is too coarse for them.", "In r²SCAN+U the crystal has no gap, or one of under 0.1 eV. Heat that electrons carry, which is most of a good metal's, is left out, and so is their scattering of phonons. In our test, InAs, InSb and black phosphorus, whose calculated gaps are under 0.1 eV, came within 13% of their measured conductivities. Cu, TiC and θ-TaN came within 15% of the lattice's part in published calculations that have that scattering, but W was 4 times as high. Al was about 2 to 3.5 times as high as published even without it. TiN, HfN, TaC and NbC, which were checked for their high values, were 4 to 9 times as high as published lattice parts.", "The conductivity would be 27% higher without four-phonon scattering, and unchanged in the relaxation-time approximation.", "Our own correction for the longest sound waves, which phono3py's mesh samples poorly, gives 8% of the conductivity.", "The grains' walls are taken to scatter every phonon. The conductivity in grains includes 0.71 W/(m K) of tunnelling, which was calculated again with the walls' scattering added to the modes' widths.", "Tunnelling isn't calculated again for the mean values without four-phonon scattering and with one isotope of each element, but is held at 0.70 W/(m K).", "By the fitted force constants, the lowest optical mode at Γ is 47 cm⁻¹, with 75% of its kinetic energy on O (31% on O5 and 15% on O7), 14% on P and 11% on Ni; and the lowest mode of the waves that double the cell, at q = (0, 1/2, 0), is 30 cm⁻¹, with 60% of its kinetic energy on O (16% on O6 and 14% on O7), 22% on P (11% on P3 and 10% on P2) and 17% on Ni. Under 40 cm⁻¹ the fit can be off by tens of cm⁻¹, and can hide a weak instability. A mode can be low because its atoms are heavy, so these shares needn't show which atom is held most loosely.", "At 600 K its phonons are strongly damped. Heat then also shifts their frequencies, which is left out, and can change the value by a third or more.", "A separate calculation of its harmonic spectrum, by frozen waves, found no imaginary mode at its own wavevectors.", "The remaining notes are on the crystal's structure and ground state.", "The ground state's Fermi level lies about 0.1 eV below a gap of about 3.7 eV, with 2 holes between them for every 44 atoms. A functional without exact exchange, or a high symmetry, can spread out a carrier that the real crystal traps.", "The crystal comes out as a metal with its U, which suits insulators: a U favours moments, and an order of charges or orbitals that would open a gap can be missed."]}, "run_times": {"this_property": ["Drawing of randomly displaced supercells: 5 s on 4 vCPUs (AMD EPYC).", "r²SCAN+U single point, 72 runs (spin-polarised): from 62 s (132 atoms, 10 k-points) to 26 min (220 atoms, 12 k-points) on 16 vCPUs, summing to 7.9 h.", "r²SCAN+U single point, 2 runs (220 atoms, 30 k-points, spin-polarised): 8.7 to 18 min each on 32 vCPUs (Intel Xeon).", "phono3py and FourPhonon, phonon Boltzmann transport with three-phonon scattering and randomly sampled four-phonon processes, after a fit of force constants to given forces (44 atoms, 105 three-phonon q-points): 14 min on 16 vCPUs (AMD EPYC).", "Together these used 144 vCPU-hours."]}}